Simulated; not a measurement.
{"property": "formation energy and charge levels of a defect in a 2D semiconductor or insulator", "host": "monolayer PtS₂ (1T)", "formula": "PtS2", "defect": "F on a site of S", "symbol": "F_S", "series": ["Atoms on a site of S, in monolayer PtS₂, with what is put in changing", "Monolayers with F on the site of an anion, with the host changing"], "method": "Plane-wave PAW DFT in our DFT code, on a free-standing monolayer that repeats only in its plane, with no symmetry and no vibrations. r²SCAN+rVV10 made 66 rough relaxations in a cell of 36 sites at one k-point, from different sites, remade bonds, random moves and net spins, and from the lowest neutral shapes among 120 relaxations in the learned potential PET-MAD and in another. r²SCAN+rVV10 relaxed the lowest few at each charge in the main cell of 75 sites at Γ, and HSE06, which has no dispersion here, relaxed the lowest few of those, and each charge's shape at the next. r²SCAN+rVV10 also tried HSE06's lowest. rev-vdW-DF2 relaxed only r²SCAN+rVV10's lowest, or failing that HSE06's. Each of these three functionals has its own lattice, which is held. Forces were brought under 0.025 eV/Å. The charges from −2 to +2 were tried. The screened hybrid is a single point on HSE06's structure. It is r²SCAN with a share of exact exchange that follows the sheet's calculated screening, from 7% at short range to 100% at long range. Spin–orbit coupling is only in the values that name it, which are single points with any moment along the normal. Each listed charge's lowest state in the main cell was tested by our DFT code's search for lower electronic states. A charged cell is corrected to a lone defect by our own form of the dielectric-slab correction (after Komsa and others, Phys. Rev. X 4, 031044), with r²SCAN+rVV10's static polarisabilities and the far atoms' potentials.", "lab_check_and_known_error": "This kind missed its lab check for levels, sites and ionisation energies, and passed it for the type of doping. The levels were measured by tunnelling in Mo and W dichalcogenides on substrates, while these sheets are free, and are themselves uncertain by 0.1 to 0.35 eV. With spin–orbit shifts added, HSE06's one-electron levels missed 21 measured depths by 0.30 eV on average (14% of the gap, against a mark of 10%), mostly by being shallower, and ordered 87% of clearly different pairs rightly. Its charge transition levels missed 12 by 0.29 eV (15%), the screened hybrid's by 0.27 (14%), and both ordered only 55% rightly. HSE06 had the measured type of doping in 24 of 26 cases, and the site, shape or spin in 10 of 14, some of them measured on thicker crystals, and two hosts' ionisation energies missed by 3% on average. Before doubtful measurements were set aside those were 25 of 29, 10 of 15 and, for three hosts, 6%. No formation energy was checked against a measurement. In r²SCAN+rVV10, and mostly in Mo and W dichalcogenides, a cell about twice as large moved formation energies and levels by 0.02 eV on average (under 1% of the mean energy or gap), though a shallow carrier's can move by 0.2. In that functional VASP repeated 49 formation energies to 0.02 eV on average (0.7% of their mean size), and 99 levels to under 0.01 eV (0.3% of the gap). In 59 cases from across this kind, a search with three times the starts found an HSE06 state that was over 0.1 eV lower (4% of a typical gap) at 10 of 195 charges, by up to 0.85 eV, though at none in a Mo or W dichalcogenide.", "definitions": "A defect counts as named while its guests stay near their sites and no other atom leaves its own by most of a bond. Other defects of the same atoms, such as swaps, weren't searched in full. Charge transition levels are thermodynamic, between the lowest shapes and spins found at each charge, and include the weakly screened energy of charging a sheet in vacuum. Of the band gaps, only the screened hybrid's and G₀W₀'s have that energy too, so a level just beyond another method's edge (a negative depth) can be inside a free sheet's gap. The screened hybrid's depths can be a few tenths of an eV too large, as its gap is mostly wider than G₀W₀'s and lacks spin–orbit coupling. A substrate or a dielectric would narrow the gap, and make donors and acceptors shallower. A carrier spreads over the cell if its mean weight on the outer half of the atoms is over 60% of that on all. A charge that is only such a carrier isn't counted, and a method that doesn't hold a charge has no value for its levels. A defect that is positive at mid-gap acts as a donor, and one that is negative as an acceptor, while a neutral one may still be a deep trap. There two charges are given where a level lies within 0.1 eV, and a neutral defect's spread carrier counts as given up. The screening length is 2π times the in-plane polarisability. One-electron levels are Kohn–Sham eigenvalues above that method's valence band, aligned by the far atoms with no charge correction. They're among the ten bands on either side of the last filled one, less those that spread over the cell. Without spin or spin–orbit coupling each holds two electrons. HSE06's solid reservoirs have r²SCAN+rVV10's cells, which are scaled to its own minimum unless they hold layers, chains or molecules. In a limit that is rich in one of the host's elements, the monolayer sets the other's, and no further compound is considered. A method in which the monolayer is unstable against its elements has no such limits. Heights count from the bent sheet, and nearest atoms are in Å from the defect's middle, with z along the normal. Moments are Hirshfeld's. A small v is a vacancy.", "notes": ["HSE06 suits metals poorly, so its formation energies that rest on metallic Pt are less sure, though the levels don't rest on that. In HSE06, r²SCAN+rVV10 and rev-vdW-DF2 that metal has a cohesion of about 4.9, 6.1 and 5.9 eV an atom.", "F_S(-1) has opposed moments in HSE06, which favours them, so it may be a broken-symmetry stand-in for the true spin state. Its largest moment is 0.4 μB there, and 0.4 in r²SCAN+rVV10.", "At the charge +2, r²SCAN+rVV10 didn't hold a further hole at the defect.", "In HSE06 the level to the charge -2 lies well inside the conduction band, and isn't listed."], "host_values": {"lattice_constants_Å": {"HSE06": [3.525], "r²SCAN+rVV10": [3.524], "rev-vdW-DF2": [3.551]}, "bonds_in_HSE06_Å": {"Pt–S": [2.38]}, "band_gap_eV": {"HSE06": 2.69, "screened hybrid": 3.16, "r²SCAN+rVV10": 2.06, "rev-vdW-DF2": 1.76, "r²SCAN+rVV10 with spin–orbit coupling": 2.02, "G₀W₀ from r²SCAN, on HSE06's structure": 3.03}, "valence_band_from_the_vacuum_eV": {"HSE06": -7.02, "screened hybrid": -7.26, "r²SCAN+rVV10": -6.68, "rev-vdW-DF2": -6.56, "r²SCAN+rVV10 with spin–orbit coupling": -6.6}, "static_screening_length_in_r²SCAN+rVV10_Å": 37.1, "carriers_trapped_by_the_perfect_sheet": {"about": "In the same cells and methods, the sheet with no defect was searched for a pair of holes or of electrons that traps itself, from joined atoms and broken bonds, and in HSE06 for a single carrier, from a few distortions. A positive depth means that they are lower trapped than in the band, and a negative one that the state is metastable. No barrier to trapping was calculated, and none of this was checked against a measurement.", "states": [{"carriers": "an electron", "structure_in_HSE06": "No bond is made or broken. The largest moment is 0.37 μB, on Pt.", "transition": "(0/-1)", "below_the_conduction_band_eV": {"HSE06": -0.29, "screened hybrid": 0.0}}, {"carriers": "a hole", "structure_in_HSE06": "No bond is made or broken. The largest moment is 0.27 μB, on S.", "transition": "(+1/0)", "above_the_valence_band_eV": {"HSE06": -0.38}}]}, "formation_energy_eV_per_formula_unit": {"HSE06": -1.43, "r²SCAN+rVV10": -1.1, "rev-vdW-DF2": -0.99}}, "formation_energy_when_neutral_eV": {"from F₂ gas and α-S": {"HSE06": -0.55, "r²SCAN+rVV10": -0.8, "rev-vdW-DF2": -0.66}, "on the two limits": "They are lower bounds, since a guest's own compounds with the host's elements may form first, which can raise them by several eV.", "Pt-rich, with F from F₂ gas": {"HSE06": -1.27, "r²SCAN+rVV10": -1.35, "rev-vdW-DF2": -1.15}, "S-rich, with F from F₂ gas": {"HSE06": -0.55, "r²SCAN+rVV10": -0.8, "rev-vdW-DF2": -0.66}}, "charge_with_the_Fermi_level_at_mid_gap": {"HSE06": "0", "screened hybrid": "0", "r²SCAN+rVV10": "0", "rev-vdW-DF2": "0"}, "charges_stable_within_the_gap": {"HSE06": [1, 0, -1], "screened hybrid": [1, 0, -1]}, "charge_transition_levels": [{"transition": "(+1/0)", "from_the_vacuum_eV": {"HSE06": -5.84, "screened hybrid": -5.84, "r²SCAN+rVV10": -5.8, "rev-vdW-DF2": -5.83, "r²SCAN+rVV10 with spin–orbit coupling": -5.79}, "above_the_valence_band_eV": {"HSE06": 1.18, "screened hybrid": 1.42, "r²SCAN+rVV10": 0.88, "rev-vdW-DF2": 0.73, "r²SCAN+rVV10 with spin–orbit coupling": 0.81}, "below_the_conduction_band_eV": {"HSE06": 1.51, "screened hybrid": 1.74, "r²SCAN+rVV10": 1.18, "rev-vdW-DF2": 1.03, "r²SCAN+rVV10 with spin–orbit coupling": 1.21}}, {"transition": "(0/-1)", "from_the_vacuum_eV": {"HSE06": -4.74, "screened hybrid": -4.74, "r²SCAN+rVV10": -4.7, "rev-vdW-DF2": -4.82, "r²SCAN+rVV10 with spin–orbit coupling": -4.68}, "above_the_valence_band_eV": {"HSE06": 2.28, "screened hybrid": 2.53, "r²SCAN+rVV10": 1.98, "rev-vdW-DF2": 1.74, "r²SCAN+rVV10 with spin–orbit coupling": 1.92}, "below_the_conduction_band_eV": {"HSE06": 0.41, "screened hybrid": 0.63, "r²SCAN+rVV10": 0.08, "rev-vdW-DF2": 0.02, "r²SCAN+rVV10 with spin–orbit coupling": 0.1}}], "agreement_of_the_methods": "HSE06, r²SCAN+rVV10 and rev-vdW-DF2 agree on the sign of the formation energy from the elements, and span 0.25 eV, or 31% of the largest. HSE06, screened hybrid, r²SCAN+rVV10 and rev-vdW-DF2 agree on its charge at mid-gap. From the vacuum, the 4 functionals' (+1/0) levels span 0.04 eV, or 1% of HSE06's gap. From the vacuum, the 4 functionals' (0/-1) levels span 0.12 eV, or 4% of HSE06's gap.", "states": [{"charge": 1, "method": "HSE06", "net_spin_μB": 0, "structure": "One F lies 0.25 Å inwards from a site of S, with 3 Pt at 2.26 Å.", "Bader_charges_e": ["F -0.67"], "one_electron_levels_in_the_gap_eV": {"HSE06": ["1.99: empty, 51% on S, 41% on Pt, 8% on F"], "r²SCAN+rVV10 with spin–orbit coupling": ["1.28 (×2): empty", "1.85 (×2): empty", "1.94 (×2): empty"]}, "charge_correction_eV": 0.77, "nearest_atoms": ["F 0.00 0.00 0.95", "Pt 0.00 -2.03 -0.04", "Pt -1.76 1.01 -0.04", "Pt 1.76 1.01 -0.04", "S 1.77 -1.02 -1.27", "S 0.00 2.05 -1.27", "S -1.77 -1.02 -1.27", "S -1.74 3.02 1.21", "S 1.74 -3.02 1.21", "S 3.49 0.00 1.21", "S 1.74 3.02 1.21", "S -1.74 -3.02 1.21", "S -3.49 0.00 1.21"]}, {"charge": 0, "method": "HSE06", "net_spin_μB": 1, "structure": "One F lies 0.11 Å inwards and 0.40 Å sideways from a site of S, with 2 Pt at 2.16 Å. From it, that site's other neighbours are 1 Pt at 2.75 Å.", "largest_moments_μB": ["Pt 0.43", "S 0.35"], "Bader_charges_e": ["F -0.66"], "one_electron_levels_in_the_gap_eV": {"HSE06": ["0.04: up, filled, 75% on S, 25% on Pt", "0.91: up, filled, 58% on S, 38% on Pt", "2.52: up, empty, 52% on S, 42% on Pt, 6% on F", "0.02: down, filled, 69% on S, 31% on Pt", "0.07: down, filled, 74% on S, 26% on Pt", "2.30: down, empty, 51% on S, 42% on Pt, 7% on F"], "r²SCAN+rVV10 with spin–orbit coupling": ["0.13 (×2): filled", "0.96: filled", "1.58: empty", "1.80: empty"]}, "nearest_atoms": ["F 0.00 0.00 1.12", "Pt 1.73 0.66 0.02", "Pt -1.73 0.66 0.02", "Pt 0.00 -2.47 -0.07", "S 0.00 1.69 -1.24", "S 1.73 -1.37 -1.20", "S -1.74 -1.37 -1.20", "S 1.74 2.69 1.26", "S -1.75 2.69 1.26", "S 3.47 -0.40 1.25", "S -3.47 -0.40 1.25", "S -1.73 -3.48 1.17", "S 1.72 -3.48 1.17"]}, {"charge": -1, "method": "HSE06", "net_spin_μB": 0, "structure": "One F lies 0.10 Å outwards and 0.51 Å sideways from a site of S, with 1 Pt at 2.02 Å. From it, that site's other neighbours are 2 Pt at 2.72 Å.", "largest_moments_μB": ["Pt 0.44", "Pt -0.44", "S -0.32", "S 0.32"], "Bader_charges_e": ["F -0.68"], "one_electron_levels_in_the_gap_eV": {"HSE06": ["0.08 (×2): up, filled, 69% on S, 31% on Pt", "0.16: up, filled, 70% on S, 30% on Pt", "1.06: up, filled, 56% on S, 39% on Pt, 5% on F", "2.66: up, empty, 53% on S, 44% on Pt", "0.08 (×2): down, filled, 69% on S, 31% on Pt", "0.16: down, filled, 70% on S, 30% on Pt", "1.06: down, filled, 56% on S, 39% on Pt, 5% on F", "2.66: down, empty, 53% on S, 44% on Pt"], "r²SCAN+rVV10 with spin–orbit coupling": ["0.07: filled", "0.12 (×2): filled", "0.26 (×2): filled", "1.13: filled", "1.22: filled", "1.92: empty", "1.99: empty"]}, "charge_correction_eV": 0.82, "nearest_atoms": ["F 0.00 0.00 1.36", "Pt 0.00 -1.58 0.10", "Pt -1.78 1.53 -0.02", "Pt 1.78 1.53 -0.02", "S 1.72 -0.53 -1.13", "S -1.72 -0.53 -1.13", "S 0.00 2.50 -1.19", "S 1.79 -2.57 1.30", "S -1.79 -2.57 1.30", "S -1.77 3.56 1.18", "S 1.77 3.56 1.18", "S 3.53 0.53 1.22", "S -3.53 0.53 1.22"], "next_states_found": [{"higher_by_eV": {"HSE06": 0.06}, "net_spin_μB": 2, "structure": "One F lies 0.09 Å outwards and 0.49 Å sideways from a site of S, with 1 Pt at 2.02 Å. From it, that site's other neighbours are 2 Pt at 2.70 Å."}, {"higher_by_eV": {"HSE06": 0.12}, "net_spin_μB": 0, "structure": "One F lies 0.55 Å sideways from a site of S, with 2 Pt at 2.15 Å. From it, that site's other neighbours are 1 Pt at 2.88 Å. Of the host's atoms, these have drawn apart: Pt–S from 2.38 to 2.90 Å."}]}], "lowest_neutral_shapes_of_the_search": [{"method": "r²SCAN+rVV10, roughly, in the small cell", "above_the_lowest_eV": 0.0, "net_spin_μB": 1, "structure": "One F lies 0.16 Å inwards and 0.33 Å sideways from a site of S, with 2 Pt at 2.18 Å. From it, that site's other neighbours are 1 Pt at 2.64 Å."}, {"method": "r²SCAN+rVV10, roughly, in the small cell", "above_the_lowest_eV": 0.06, "net_spin_μB": 1, "structure": "One F lies 0.23 Å inwards and 0.08 Å sideways from a site of S, with 3 Pt at 2.23, 2.30 and 2.37 Å."}], "run_times": ["r²SCAN+rVV10 single point in our DFT code (36 atoms): 13 s on 4 vCPUs (AMD EPYC).", "r²SCAN+rVV10 rough relaxations of the search, up to eight in turn, in our DFT code, 16 runs (36 atoms): 35 to 1,259 s each on 4 vCPUs (AMD EPYC, Intel Xeon).", "relaxations with a learned potential, and not DFT (36 atoms): 9 s on one shared H100.", "relaxations with the learned potential PET-MAD, and not DFT (36 atoms): 106 s on 16 vCPUs (AMD EPYC).", "r²SCAN+rVV10 single point in our DFT code, 6 runs (75 atoms): 23 to 60 s each on 16 vCPUs (AMD EPYC).", "r²SCAN+rVV10 relaxation in our DFT code, 10 runs (75 atoms): 37 to 374 s each on 16 vCPUs (AMD EPYC, Intel Xeon).", "HSE06 single point in our DFT code (75 atoms): 15 s on one H200.", "HSE06 relaxation in our DFT code, 9 runs (75 atoms): 72 to 1,306 s each on 16 vCPUs (AMD EPYC, Intel Xeon).", "HSE06 relaxation in our DFT code (75 atoms): 11 s on one H100.", "HSE06 relaxation in our DFT code, 3 runs (75 atoms): 13 to 27 s each on one H200.", "HSE06 search for a lower electronic state in our DFT code, 3 runs (75 atoms): 22 to 29 s each on one H200.", "r²SCAN+rVV10 search for a lower electronic state in our DFT code, 5 runs (75 atoms): 89 to 549 s each on 16 vCPUs (AMD EPYC, Intel Xeon).", "screened hybrid single point in our DFT code (75 atoms): 20 s on one H200.", "screened hybrid single point with a search for a lower electronic state in our DFT code, 3 runs (75 atoms): 28 to 57 s each on one H200.", "rev-vdW-DF2 single point in our DFT code (75 atoms): 38 s on 16 vCPUs (AMD EPYC).", "rev-vdW-DF2 relaxation with a search for a lower electronic state in our DFT code, 4 runs (75 atoms): 116 to 140 s each on 16 vCPUs (AMD EPYC, Intel Xeon).", "r²SCAN+rVV10 spin–orbit single point in our DFT code (75 atoms): 12 s on one H200.", "r²SCAN+rVV10 spin–orbit single point with a search for a lower electronic state in our DFT code, 3 runs (75 atoms): 12 to 24 s each on one H200.", "HSE06 search for a lower electronic state in our DFT code (75 atoms): 1,315 s on 32 vCPUs (Intel Xeon).", "screened hybrid single point with a search for a lower electronic state in our DFT code (75 atoms): 66 s on one H100.", "r²SCAN+rVV10 spin–orbit single point with a search for a lower electronic state in our DFT code (75 atoms): 30 s on one H100."]}